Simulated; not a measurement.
{"formula": "La3Pd4Ge2", "space_group": "C2/m", "property": "optical response and colour of a metal", "method": {"name": "r²SCAN", "program": "dft", "known_error": "In our tests on 21 metals, its reflectance near 633 nm missed the measured one by 4 percentage points in the median, but by 19 to 28 in copper, TiN and AuAl₂, and in an earlier test by 38 in VN."}, "notes": ["The spectrum is that of independent particles, without local fields or spin–orbit coupling. The free electrons' damping isn't calculated, but taken as 0.1 eV. The transitions between bands are smeared by 0.1 eV, and their lifetimes, which would smooth peaks and dips, are left out.", "A reflectance is a flat surface's at normal incidence, and the colour is that of its mirror reflection in daylight. They and ε are means over polarisations. The film is free-standing and has that mean ε, and the sunlight is AM1.5G. The sphere is far smaller than the wavelength, and a value for a range is a mean over photon energy.", "r²SCAN misplaces the f levels of La, so the transitions from or to them are unreliable.", "The lowest plasmon is taken as the first energy at which ε₁ rises through zero with an ε₂ under 2, or under 5 if that zero is sharp. The strongest peak of energy loss can lie far higher. Over 8 eV ε₁ often grazes zero, so the plasmon can be many eV wide, and another zero could have counted. Its energy hasn't been tested against measurement."], "values": {"unscreened_plasma_energy_of_free_electrons_eV": 2.82, "least_unscreened_plasma_energy_over_polarisations_eV": 1.68, "polarisation_of_plasmon_and_onset": "in the direction in which the crystal conducts best", "lowest_plasmon_eV": 11.07, "interband_onset_eV": null, "reflectance_percent": {"450 nm": 44, "550 nm": 45, "633 nm": 55, "650 nm": 57}, "permittivity_at_633_nm": {"ε1": -4.9, "ε2": 13}, "interband_ε2": {"0.5 eV": 71, "0.75 eV": 45, "1 eV": 28, "1.25 eV": 26, "1.5 eV": 25, "2 eV": 12, "3 eV": 9.9, "5 eV": 7.4}, "plasmonic_quality_−ε1/ε2_at_633_nm": 0.38, "colour_CIELAB": {"L*": 74, "a*": 7, "b*": 3, "C*": 8}, "sunlight_absorbed_by_an_opaque_piece_percent": 44, "daylight_through_a_10_nm_film_percent": 38, "width_of_hyperbolic_range_eV": 0.0, "absorption_of_a_small_sphere_in_water_um2_per_um3": {"400 to 700 nm": 21, "700 to 1350 nm": 5.7}, "mean_interband_ε2_from_800_to_2500_nm": 36}, "structure": {"cell": {"a": 11.195, "b": 4.39, "c": 8.7, "beta": 105.08}, "sites": [["La", "2a", 0, 0, 0], ["La", "4i", 0.3298, 0, 0.3295], ["Pd", "4i", 0.056, 0, 0.3811], ["Pd", "4i", 0.2832, 0, 0.93], ["Ge", "4i", 0.3955, 0, 0.716]], "relaxed_in": "r²SCAN", "starting_structure": "a calculated one from the Alexandria database"}, "ground_state": {"method": "r²SCAN", "program": "dft", "energy_above_hull_meV_per_atom": 54, "magnetic_order": "none"}, "notes_on_the_results": {"notes": ["The free electrons' plasma energy is 2.82 eV (3.2 along b, 3.2 at 24° from c and 1.7 at 39° from a). The plasmon is given for light polarised in the direction in which the crystal conducts best. That polarisation's ε₁ first rises through zero at 3.19 eV, but with an ε₂ of 8.7 that is too damped to count as a plasmon. The lowest zero that is sharp, or has little loss, is the plasmon at 11.07 eV.", "For light polarised in the direction in which the crystal conducts best, the ε₂ of the transitions between bands is already over 1 at 0.3 eV, the lowest energy that is looked at, so no onset is given. A clear window, in which it stays under 1 just above the plasmon, is looked for only where the plasmon lies under 5 eV.", "At 633 nm, depending on the polarisation, the reflectance runs from 51 to 59%, a contrast of 8 points.", "The absorption of a small sphere of it in water has no strong, clear peak between 0.5 and 5 eV, but rises to 69 μm² per μm³ by 5 eV. The sphere's plasmon needs ε₁ near −3.5 and a small ε₂.", "From 0.3 eV, the lowest energy that is looked at, to 1.43 eV, ε₁ is negative for one polarisation and positive for another, and that is the widest of several such stretches. But to count as hyperbolic it has to be larger in size than ε₂ in both, and no such range is 0.05 eV wide. Within that stretch it comes nearest at 0.96 eV, where ε is −29 + 30i at 30° from c and 17 + 28i at 45° from a."]}, "run_times": {"this_property": ["r²SCAN single point with independent-particle optics (9 atoms, 300 k-points, 182 bands, k·p interpolation between the k-points): 3.6 min on 4 vCPUs (AMD EPYC)."]}}